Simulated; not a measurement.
{"formula": "Co3Ru", "space_group": "P6_3/mmc", "property": "optical response and colour of a metal", "method": {"name": "r²SCAN", "program": "dft", "known_error": "In our tests on 21 metals, its reflectance near 633 nm missed the measured one by 4 percentage points in the median, but by 19 to 28 in copper, TiN and AuAl₂, and in an earlier test by 38 in VN."}, "notes": ["The spectrum is that of independent particles, without local fields or spin–orbit coupling. The free electrons' damping isn't calculated, but taken as 0.1 eV. The transitions between bands are smeared by 0.1 eV, and their lifetimes, which would smooth peaks and dips, are left out.", "A reflectance is a flat surface's at normal incidence, and the colour is that of its mirror reflection in daylight. They and ε are means over polarisations. The film is free-standing and has that mean ε, and the sunlight is AM1.5G. The sphere is far smaller than the wavelength, and a value for a range is a mean over photon energy. The dip is the lowest clear local minimum from 390 to 750 nm, and its place is only rough.", "These are the figures of the magnetic order that is given, and can change much with that order. The plasma energy and colour can be far off if the moments are false.", "The lowest plasmon is taken as the first energy at which ε₁ rises through zero with an ε₂ under 2, or under 5 if that zero is sharp.", "The remaining notes are on the crystal's structure and ground state.", "r²SCAN puts the magnetic metals Cr, Fe and Co too low in energy beside many of their compounds, so one that has been made can seem unstable, most of all where that element is among its competing phases.", "r²SCAN can give a metal moments that are too large, or that the real one lacks, and can choose the wrong order."], "caution": "The crystal's structure or ground state is in some doubt; see the notes after the results.", "values": {"unscreened_plasma_energy_of_free_electrons_eV": 4.56, "least_unscreened_plasma_energy_over_polarisations_eV": 4.44, "polarisation_of_plasmon_and_onset": "none, as they are those of the mean ε", "lowest_plasmon_eV": null, "interband_onset_eV": null, "reflectance_percent": {"450 nm": 69, "550 nm": 63, "633 nm": 65, "650 nm": 66}, "permittivity_at_633_nm": {"ε1": -5.7, "ε2": 34}, "dip_in_reflectance": {"wavelength_nm": 570, "reflectance_percent": 62}, "interband_ε2": {"0.5 eV": 101, "0.75 eV": 55, "1 eV": 44, "1.25 eV": 42, "1.5 eV": 45, "2 eV": 33, "3 eV": 21, "5 eV": 6.3}, "plasmonic_quality_−ε1/ε2_at_633_nm": 0.17, "colour_CIELAB": {"L*": 84, "a*": 1, "b*": -4, "C*": 4}, "sunlight_absorbed_by_an_opaque_piece_percent": 33, "daylight_through_a_10_nm_film_percent": 12, "width_of_hyperbolic_range_eV": 0.0, "absorption_of_a_small_sphere_in_water_um2_per_um3": {"400 to 700 nm": 8.3, "700 to 1350 nm": 3.2}, "mean_interband_ε2_from_800_to_2500_nm": 53}, "structure": {"cell": {"a": 5.088, "c": 4.15}, "sites": [["Co", "6h", 0.8371, 0.6742, 0.25], ["Ru", "2c", "1/3", "2/3", 0.25]], "relaxed_in": "r²SCAN", "starting_structure": "a calculated one from the Materials Project"}, "ground_state": {"method": "r²SCAN", "program": "dft", "energy_above_hull_meV_per_atom": 173, "magnetic_order": "ferromagnetic"}, "notes_on_the_results": {"notes": ["The free electrons' plasma energy is 4.56 eV (4.4 across c and 4.8 along c). The mean ε₁ first rises through zero at 1.15 eV, but with an ε₂ of 42 that is too damped to count as a plasmon. The mean ε has no plasmon up to 24 eV.", "Up to 8 eV, the mean ε₂ of the transitions between bands has a local peak of 4.4 at 7.5 eV. It is already over 1 at 0.3 eV, the lowest energy that is looked at, so no onset is given.", "The absorption of a small sphere of it in water has no strong, clear peak between 0.5 and 5 eV, but rises to 74 μm² per μm³ by 5 eV. The sphere's plasmon needs ε₁ near −3.5 and a small ε₂.", "From 1.09 eV to 1.21 eV, ε₁ is negative for one polarisation and positive for another, and that is the widest of several such stretches. But to count as hyperbolic it has to be larger in size than ε₂ in both, and no such range is 0.05 eV wide. Within that stretch it comes nearest at 1.13 eV, where ε is −3.8 + 43i across c and 3.1 + 38i along c.", "The remaining notes are on the crystal's structure and ground state.", "Another structure of this formula, one built by analogy with a form of RuIr₃, in space group I4/mmm, lies 34 meV per atom below the crystal.", "The ground state leaves out spin–orbit coupling, which is strong on Ru, and can change or remove the moments, and with them the order and any gap."]}, "run_times": {"this_property": ["r²SCAN single point with independent-particle optics (8 atoms, 1,200 k-points, 146 bands, k·p interpolation between the k-points, spin-polarised): 4.0 min on 4 vCPUs (AMD EPYC)."]}}